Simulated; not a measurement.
{"formula": "Gd3Si2O6Cl5", "space_group": "C2/m", "property": "altermagnetism and spin splitting", "method": {"name": "r²SCAN", "program": "dft", "known_error": "Its classing of a given order agreed with a second analysis for all 137 antiferromagnets in our tests, and r²SCAN overstated the largest splitting by 40% in the one metal that we set against photoemission (Yang et al., arXiv:2405.12575)."}, "notes": ["These values belong to the calculated collinear order, which may well not be the real one, and another order would have others.", "The remaining notes are on the crystal's structure and ground state.", "The gap in r²SCAN is typically 20 to 30% too narrow, by our tests.", "r²SCAN can choose the wrong magnetic order, or give one to a crystal that really has none."], "caution": "Some of these results are doubtful; see the notes after them.", "values": {"is_altermagnet": true, "largest_spin_moment_within_a_sphere_μB": 6.89, "wave_type": "d", "mean_splitting_in_the_top_1_eV_of_filled_states_eV": 0.011, "mean_splitting_in_the_bottom_1_eV_of_empty_states_eV": 0.002, "largest_splitting_in_those_filled_states_eV": 0.075, "is_clearly_below_other_sorts_of_order": false, "best_other_order_less_best_altermagnet_meV_per_magnetic_atom": 0.0}, "structure": {"cell": {"a": 10.616, "b": 10.496, "c": 11.79, "beta": 103.16}, "sites": [["Gd", "4e", 0.25, 0.25, 0], ["Gd", "8j", 0.1667, 0.2484, 0.669], ["Si", "8j", 0.0361, 0.1447, 0.1429], ["O", "4g", 0, 0.1434, 0], ["O", "4i", 0.0473, 0, 0.1905], ["O", "8j", 0.0865, 0.2173, 0.8281], ["O", "8j", 0.1738, 0.2163, 0.1719], ["Cl", "4i", 0.2268, 0, 0.6678], ["Cl", "4i", 0.3142, 0, 0.0034], ["Cl", "4i", 0.3799, 0, 0.3576], ["Cl", "8j", 0.1058, 0.2159, 0.4202]], "relaxed_in": "r²SCAN", "starting_structure": "a calculated one from the Materials Project"}, "ground_state": {"method": "r²SCAN", "program": "dft", "energy_above_hull_meV_per_atom": 2, "magnetic_order": "antiferromagnetic", "kind_of_order_is_decided_in_this_method": false}, "notes_on_the_results": {"notes": ["In the calculated order, spins are opposed in all of the Gd1–Gd2 pairs at 3.80 Å and in all of the Gd2–Gd2 pairs at 4.69 Å. An element's sites are numbered as they come in the structure. The real crystal's pattern can be another.", "It is an altermagnet, of d-wave type. No translation or inversion takes one spin's atoms to the other's, but a twofold rotation does. So the two spins' bands are split, with a sign that changes across two surfaces through Γ. Of the orders that were searched, the best that isn't an altermagnet lies within 0.5 meV per Gd of it, which is too close to rank. That compares the best order of each sort on the structure and k-points of the search's rougher runs, and so leaves out what each gains by relaxing. An order that alternates from cell to cell is no altermagnet. For each of the 5 distinct ways to double the cell, the one that is most like this order was also run, with no atom moved from this order's own relaxed structure. The lowest of those, which alternates across the (001) planes, lies within 0.5 meV per Gd of it, which is too close to rank. The energy that is given for the best other order counts the lowest of the doubled cells too.", "The splittings leave out spin–orbit coupling, and are between each band and the same band of the other spin at its k-point. A mean splitting is over a mesh of 251 k-points that is skewed to keep off the planes where symmetry allows no splitting. The largest splitting found in the top 1 eV of the filled states is 0.075 eV, between −0.85 and −0.78 eV from the valence top, at a point near k = (0.23, 0.7, 0.14). Bands are paired in order of energy, which understates a splitting where they cross. Here k is in the reciprocal axes of the conventional cell.", "The remaining notes are on the crystal's structure and ground state.", "The magnetic order is undecided, since the lowest states are too close to rank with confidence."]}, "run_times": {"this_property": ["r²SCAN single point with band energies (32 atoms, 72 k-points, bands at 125 k-points, spin-polarised): 2.0 min on 16 vCPUs (AMD EPYC).", "r²SCAN single point, 6 runs (spin-polarised): from 50 s to 3.3 min (both of those: 64 atoms, 32 k-points) on 16 vCPUs (AMD EPYC), summing to 9.1 min.", "Together these used 2.9 vCPU-hours."]}}